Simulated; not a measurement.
{"fragment": "CH2", "formula": "CH2", "covered_by": "C2H5*, 6 in the cell, or 5.9 a nm²", "face": "Ru(0001)", "about": "Part of a network of reactions for the thermal atomic layer deposition of Ru on itself. The slab was cut from the crystal at rev-vdW-DF2's lattice (a = 2.711, c = 4.276 Å), and is 6.4 Å thick, with its lowest 50% of atoms held. In rev-vdW-DF2's tests of this slab with Cl, CO and an adatom, a finer k-mesh than the energies' moved an energy of adsorption by up to 0.01 eV (0.5%), a wider cell (where the site was the same) by 0.01 eV (0.6%), and more held layers by 0.07 eV (3.3%), where the percentages are of those energies' mean size.", "method": "Plane-wave PAW DFT in our DFT code. rev-vdW-DF2 made the structures and vibrations, from starts that learned potentials proposed, and r²SCAN+rVV10, optB88-vdW and RPBE are single points on those structures. optB88-vdW is close kin to rev-vdW-DF2, so their agreement shows little. RPBE has no dispersion, so it binds large fragments too weakly, to the slab and to each other. A star marks what is adsorbed. Energies are electronic, with no zero-point energy unless they say so. PET-MAD ran with D3 dispersion. The slab is Ru64, with its lowest 32 atoms held, in a cell of 1.02 nm² by 25 Å, with a dipole correction. Its k-mesh is 2×2 shifted for structures and 3×3 shifted for energies, which are extrapolated from a Gaussian smearing of 0.2 eV. Each energy had a search for lower electronic states. rev-vdW-DF2's also tested for a magnet, and the other methods have spin only where it found one. In a bond or a structure the slab's atoms are marked (s) and the layer's (l), and z is from the slab's highest atom under the layer alone. Atoms count as bonded within 1.22 times the sum of their covalent radii plus 0.1 Å, and hollows of different stacking aren't told apart. Wavenumbers are with the slab held still, so by the reduced mass the stretch of a bond to one of its atoms is too low, by up to about half where that atom is much the lighter. The layer is held still too, so the stretch of a heavy atom's bond to one of its light atoms can be several times too low. The layer's copies are spectators, and whatever the equation names is added to them. Every structure has that same count, which stay whole on the slab but are arranged anew, and its energy is taken against the layer alone, as its own search arranged it, which needn't be the lowest way. What is added can squeeze the spectators into the rest of a small cell, which can cost more than on a wide face at this coverage. Only a metal atom that is added, bare or in a complex, may bond to spectators, and not if one of its ligands is their like. Any other bond to one counts as another species, and so as another step. Whether such a layer would form, or last at a process's temperature, isn't tested here.", "the_layer_alone_in_rev-vdW-DF2": {"copies_by_their_bonds": {"C to 3 Ru; H to 1 Ru": 2, "C to 1 Ru": 2, "C to 3 Ru; H to 1 Ru (×2)": 1, "C to 2 Ru; H to 1 Ru": 1}}, "known_errors": ["Against 9 binding energies of H, O and small molecules on Ru, Rh and Ir, derived from measurements, the mean absolute error was 0.33 eV (29% of the mean size) in rev-vdW-DF2, 0.49 (43%) in r²SCAN+rVV10, 0.33 (29%) in optB88-vdW and 0.29 (25%) in RPBE. In rev-vdW-DF2, all of them were too strong. RPBE's error is mostly that of NH₃ and two alkanes, which it binds too weakly or not at all. In rev-vdW-DF2, 7 differences between them of over 0.2 eV (0.61 on average) were 25% off, and 100% had the right sign. So rev-vdW-DF2 missed our pass mark (0.2 eV and 25%, with differences under 50% off and 85% right in sign). Trends between faces are barely tested. No measured case had a halogen, a precursor or a large ligand, or was on Mo or a compound.", "That check is of clean faces. Among spectators only two values were checked, water's binding among O on Ru and CO's barrier to burning among O on Rh (with 0.44 of a layer, against the measured 0.5), and the mean absolute error was 0.18 eV (20% of the mean size) in rev-vdW-DF2, 0.33 (37%) in r²SCAN+rVV10, 0.18 (21%) in optB88-vdW and 0.27 (30%) in RPBE. These are too few for a pass.", "A lower arrangement may exist. A fragment that is no step's reactant has seldom had such a start.", "Of 161 random states and tops on covered faces, a search twice as long from another seed found one lower by over 0.1 eV for 29 (18%), by 1.12 eV at most, and only a higher one for 25. It found one for 1 of the 2 that had none.", "In 14 random cases with no spin in the narrower cells, VASP's r²SCAN+rVV10 gave the saddles' heights over their two ends within 0.008 eV of this program's on average (1.0% of their mean size), and 0.04 eV at worst."], "search": "The learned potential PET-MAD relaxed 72 starts, and then 32 changes to the lowest. Some were set aside, as a spectator broke up (21 starts); a spectator rose out of contact with the slab (3 starts); it bonded to a spectator (1 start). Another learned potential relaxed the lowest again. DFT relaxed 4 of the proposed structures.", "reaction": "CH4(g) → CH2* + H2(g)", "its_energy_eV": {"covered": {"rev-vdW-DF2": 0.92, "r²SCAN+rVV10": 0.93, "optB88-vdW": 1.01, "RPBE": 1.57, "range": "0.65 eV, 59% of their mean size (0.09 eV without RPBE)", "signs": "agree"}, "clean": {"rev-vdW-DF2": 0.4, "r²SCAN+rVV10": 0.37, "optB88-vdW": 0.51, "RPBE": 0.94}}, "rise_from_the_clean_face_eV": {"rev-vdW-DF2": 0.52, "r²SCAN+rVV10": 0.56, "optB88-vdW": 0.5, "RPBE": 0.63, "range": "0.13 eV, 24% of their mean size (0.06 eV without RPBE)", "signs": "agree"}, "in_rev-vdW-DF2": {"bonded": "C to 3 Ru; H to 1 Ru", "bonded_on_the_clean_face": "C to 3 Ru; H to 1 Ru", "bonds_to_the_slab_Å": {"C1–Ru(s)": [2.04, 2.07, 2.13], "H3–Ru(s)": [1.78]}, "own_bonds_Å": {"C1–H2": 1.1, "C1–H3": 1.24}, "bader_charge_e": -0.47, "bader_charges_e": {"C1": -0.48, "H2": 0.04, "H3": -0.03}, "work_function_eV": {"the_layer_alone": 3.65, "with_it": 3.7}, "wavenumbers_cm-1": "356 440 526 534 707 795 1543 1813 2915", "to_the_nearest_spectators_Å": ["H2–H(l) 2.10", "H3–H(l) 2.27", "C1–H(l) 2.61"], "structure_Å": "C1 0.00 0.00 1.32; H2 0.38 0.07 2.35; H3 -1.08 -0.51 1.64; Ru(s) -1.37 -0.83 -0.08; Ru(s) 1.34 -0.85 -0.01; Ru(s) -0.03 1.63 0.08; H(l) 2.22 1.05 2.58; H(l) -1.65 -2.15 3.11; H(l) 2.16 -1.28 2.05"}, "run_times": ["a search for a fragment's layers with the learned potential PET-MAD (141 atoms): 2,943 s on 16 vCPUs (AMD EPYC).", "anneals by molecular dynamics, and relaxations with a learned potential, and not DFT (106 atoms): 96 s on one shared H100.", "relaxations with a learned potential, and not DFT, 2 runs (106 to 109 atoms): 2 s each on one shared H100.", "rev-vdW-DF2 relaxation of a slab in our DFT code, 9 runs (106 to 109 atoms): 75 to 328 s each on 16 vCPUs (AMD EPYC, Intel Xeon).", "rev-vdW-DF2 single point on a slab in our DFT code, with a search for lower electronic states, 3 runs (106 to 109 atoms): 28 to 298 s each on 16 vCPUs (AMD EPYC).", "a search for a fragment's poses with the learned potential PET-MAD (67 atoms): 78 s on 16 vCPUs (AMD EPYC).", "a search for a fragment's poses among spectators with the learned potential PET-MAD (109 atoms): 538 s on 16 vCPUs (Intel Xeon).", "r²SCAN+rVV10 single point on a slab in our DFT code, with a search for lower electronic states, 2 runs (106 to 109 atoms): 182 to 183 s each on 16 vCPUs (AMD EPYC).", "optB88-vdW single point on a slab in our DFT code, with a search for lower electronic states, 2 runs (106 to 109 atoms): 52 to 65 s each on 16 vCPUs (AMD EPYC).", "RPBE single point on a slab in our DFT code, with a search for lower electronic states, 2 runs (106 to 109 atoms): 40 to 45 s each on 16 vCPUs (AMD EPYC).", "rev-vdW-DF2 force constants of an adsorbate by finite differences in our DFT code (109 atoms): 532 s on 16 vCPUs (Intel Xeon)."]}